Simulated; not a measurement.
{"formula": "BaSrNi2O6", "space_group": "P-6m2", "property": "piezoelectric response", "method": {"name": "r²SCAN+U (U = 2.4 eV on Ni), from the Berry phases and stresses of strained cells, the Born charges and the vibrations at Γ, at 0 K", "program": "dft", "known_error": "In our tests of r²SCAN on three crystals like wurtzite, d₃₃ was 2 to 20% from the measured one, and a soft crystal's coefficients, or those whose electrons' and atoms' parts largely cancel, can be much further off."}, "notes": ["The remaining notes are on the crystal's structure and ground state.", "In a compound of low-spin Fe, Co or Ni without moments, the gap in r²SCAN+U can be too wide as well as too narrow."], "structure": {"cell": {"a": 5.527, "c": 4.759}, "sites": [["Ba", "1a", 0, 0, 0], ["Sr", "1d", "1/3", "2/3", 0.5], ["Ni", "2i", "2/3", "1/3", 0.2498], ["O", "3j", 0.5162, 0.4838, 0], ["O", "3k", 0.8164, 0.1836, 0.5]], "relaxed_in": "r²SCAN+U (U = 2.4 eV on Ni)", "starting_structure": "a calculated one, made by putting other elements into a structure from the Materials Project or the Crystallography Open Database and relaxing it with the learned potential PET-OMat"}, "values": {"largest_longitudinal_e_C_per_m2": null, "largest_longitudinal_d_pC_per_N": null, "largest_shear_d_pC_per_N": null, "size_of_hydrostatic_d_pC_per_N": null, "largest_longitudinal_g_mV_m_per_N": null, "largest_thickness_coupling_k2_percent": null, "largest_shear_thickness_coupling_k2_percent": null, "largest_clamped_film_e31f_C_per_m2": null, "largest_harvesting_figure_GPa": null, "e_C_per_m2": null, "d_pC_per_N": null}, "ground_state": {"method": "r²SCAN+U", "program": "dft", "energy_above_hull_meV_per_atom": 21, "magnetic_order": "none"}, "notes_on_the_results": {"notes": ["No reliable coefficients were found. A vibration at Γ is imaginary, at 38i cm⁻¹, so in r²SCAN+U the crystal would distort, unless zero-point motion or heat holds it. The response to a strain is given only at a minimum. That vibration's kinetic energy is 49% Sr, 23% Ni and 21% O. Moving the atoms along the vibration at 38i cm⁻¹ would lower the space group to P3m1."]}, "run_times": {"this_property": ["r²SCAN+U DFPT Γ-point phonons, permittivity and Born charges with their ground state (10 atoms, 150 k-points, further k-points of its own for the field's response): 33 s on 16 vCPUs (AMD EPYC).", "r²SCAN+U DFPT Γ-point phonons with their ground state (10 atoms, 576 k-points): 56 s on 16 vCPUs (AMD EPYC).", "Together these used 24 vCPU-minutes."]}}